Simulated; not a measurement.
{"formula": "Sr2SnS3", "space_group": "Immm", "property": "relaxed structure and formation energy", "method": {"name": "r²SCAN+rVV10", "program": "dft"}, "notes": ["A learned potential took the relaxation's first steps, and DFT finished it. No distortion of lower symmetry was looked for, except any that an order of spins or orbitals brings, so the crystal may be unstable against one.", "The values with spin–orbit coupling rest on a further run, with no atom moved. All the others leave it out.", "The hull is built from a list of measured and predicted phases of these elements, in the same method. Most of those were relaxed by a learned potential and then loosely by DFT, which in a few left the potential's cell as it was.", "A label such as S1 counts that element's sites, in the structure's order.", "The formation energy is relative to fcc Sr (ferromagnetic in r²SCAN+rVV10, unlike the real metal; the moments lower that metal by about 8 meV per Sr atom), grey Sn and orthorhombic S₈.", "The gap in r²SCAN+rVV10 is typically 20 to 30% too narrow, by our tests."], "structure": {"cell": {"a": 4.213, "b": 5.943, "c": 12.659}, "sites": [["Sr", "4i", 0, 0, 0.3344], ["Sn", "2a", 0, 0, 0], ["S", "2d", 0.5, 0, 0.5], ["S", "4j", 0.5, 0, 0.1649]], "relaxed_in": "r²SCAN+rVV10", "before_relaxation": {"source": "a calculated one from the Alexandria database", "space_group": "Immm", "cell": {"a": 4.251, "b": 5.987, "c": 12.767}, "sites": [["Sr", "4i", 0, 0, 0.3346], ["Sn", "2a", 0, 0, 0], ["S", "2d", 0.5, 0, 0.5], ["S", "4j", 0.5, 0, 0.1652]]}}, "values": {"formation_energy_eV_per_atom": -1.785, "energy_above_hull_meV_per_atom": 53, "cohesive_energy_eV_per_atom": 4.55, "band_gap_eV": 1.7, "gap_is_direct": false, "least_direct_gap_eV": 1.83, "density_g_per_cm3": 4.09, "volume_Å3_per_atom": 26.41, "magnetic_order": "none", "formation_energy_with_spin_orbit_eV_per_atom": -1.78, "band_gap_with_spin_orbit_eV": 1.66, "least_direct_gap_with_spin_orbit_eV": 1.77, "dimensions_of_bonding": 3, "is_polar": false, "nearest_neighbours_Å": {"Sn–S": 2.97, "Sr–S": 2.97}, "neighbours": {"Sr": "6 S (4 at 2.97 and 2 at 3.01 Å) [SrS₆ octahedron]", "Sn": "6 S at 2.97 Å [SnS₆ octahedron]", "S1": "2 Sn at 2.97 Å and 4 Sr at 2.97 Å", "S2": "2 Sn at 2.97 Å and 4 Sr (2 at 2.97 and 2 at 3.01 Å)"}, "lowest_mixture_of_other_formulas": [{"formula": "SrSnS2", "space_group": "P2_1/c", "share_of_atoms": 0.667, "formation_energy_eV_per_atom": -1.512, "structure_is_by_analogy": true}, {"formula": "SrS", "space_group": "Fm-3m", "share_of_atoms": 0.333, "formation_energy_eV_per_atom": -2.489, "structure_is_from": "the Materials Project"}], "energy_above_that_mixture_meV_per_atom": 53}, "notes_on_the_results": {"notes": ["Through its 6 S, Sr shares edges with 7 Sr and 5 Sn, and corners with 4 Sr (Sr–S–Sr 180°) and 2 Sn. Through its 6 S, Sn shares edges with 10 Sr and 2 Sn, and corners with 4 Sr and 2 Sn (Sn–S–Sn 180°).", "Another structure of this formula, one from Alexandria in space group C2/c, lies 10 meV per atom below the crystal. That structure has a formation energy of −1.795 eV per atom and 26.6 Å³ per atom, and is listed with 12 atoms in its primitive cell. On its own mesh of k-points, that structure's gap is 2.3 eV in r²SCAN+rVV10.", "No moments survive from a start with parallel spins.", "The band gap is indirect, from the zone-boundary point k = (0, 0.5, 0.5) to the zone-boundary point k = (0.5, 0.5, 0). The least direct gap lies at the zone-boundary point k = (0.5, 0.5, 0). Here k is in the reciprocal axes of the conventional cell."], "on_the_method": {"known_error": "On compounds with a large volume per atom in our tests, it missed measured formation enthalpies by 0.06 eV per atom and volumes by 1.7% on average. Its competing phases and elements may have used any of our builds. Put on one zero, their energies agreed within 0.13 meV per atom in nine of ten, but about one magnetic run in fifty ended in another state."}}, "run_times": {"relaxation_and_ground_state": ["The learned potential PET-MAD, first guess at the structure, which DFT may not use (6 atoms): 15 s on 4 vCPUs (AMD EPYC).", "r²SCAN+rVV10 single point, 2 runs (6 atoms): 5 s (48 k-points) and 9 s (64 k-points, spin-polarised) on 4 vCPUs (AMD EPYC).", "r²SCAN+rVV10 relaxation (6 atoms, 64 k-points, 5 steps): 8 s on 4 vCPUs (AMD EPYC).", "r²SCAN+rVV10 relaxation (6 atoms, 243 k-points, 5 steps): 8 s on 16 vCPUs (AMD EPYC).", "r²SCAN+rVV10 single point with band energies, 2 runs (6 atoms, 64 k-points): 6 s (bands at 30 k-points) and 8 s (bands at 80 k-points) on 4 vCPUs (AMD EPYC).", "r²SCAN+rVV10+SOC single point with band energies (6 atoms, 48 k-points, bands at 10 k-points): 11 s on 4 vCPUs (AMD EPYC).", "Together these used 6.3 vCPU-minutes."]}}